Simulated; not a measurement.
{"conductor": "Cu (fcc)", "boundary": "Σ9 (221)[1-10] symmetric tilt boundary", "disorientation_deg": 38.9, "guest": "O", "series": ["The resistance that guests add to the Σ9 (221)[1-10] symmetric tilt boundary of Cu (fcc)", "The resistance that O adds to conductors' grain boundaries"], "method": "Landauer transmission at zero bias between two semi-infinite perfect crystals, from plane-wave PAW DFT in our DFT code, in r²SCAN, PBEsol and LAK (the meta-GGA of Lebeda, Aschebrock and Kümmel), all on one structure. The junction's potential comes from a slab of 81 atoms, with about 15 Å or more of each crystal, k-points that span 38 Å or more, a Gaussian smearing of 0.1 eV and no search for lower electronic states. The program then solved that slab again with Fermi–Dirac occupations at 300 K, on k-points that it chose for an error of 1% in the resistance (360 inequivalent ones in r²SCAN, where the table of runs counts the first run's). Each crystal's potential comes from a bulk run of its own. The plane waves fade out smoothly around 540 eV in r²SCAN, 510 eV in PBEsol and 570 eV in LAK. The conductance per area, G, is averaged over the electrons' energies at 300 K, with the atoms at rest, and is summed over 512 inequivalent k-points in r²SCAN, which the program refined. With G₁ and G₂ the perfect crystals' ballistic conductances, the specific resistance is 1/G − (1/G₁ + 1/G₂)/2, a formula that takes the arriving electrons' directions to be randomised. 1 fΩ m² is 10⁻¹⁵ Ω m². Those sizes and methods are of the cell with 5.21 guests per nm². The clean boundary has the same cutoffs, in its own repeat.", "structure_found_by": "The clean boundary is flat, ordered and at 0 K. 1,177 trials on interatomic potentials, ranked by the learned potential PET-MAD, proposed its forms. r²SCAN relaxed the best in a periodic bicrystal, whose boundaries are about 12 Å apart, and this is the lowest that ended soundly, or the simplest that ties with it. It was then set between two perfect crystals at r²SCAN's lattice, which were held at the offset of that bicrystal's grains, and r²SCAN relaxed the 18 Å between them again, in a slab with about 7 Å or more of each. At 1.3 guests per nm², a learned potential proposed the guest's sites, r²SCAN relaxed 8 of them, and the lowest sound one was taken. Each denser cell starts from that site in a smaller repeat, with no new search, so it needn't be the lowest form at its coverage, and whether it would form wasn't calculated. Every cell was relaxed as a bicrystal with guests at one of its two boundaries, whose grains could part and slide, and then between perfect crystals as the clean one was. The guests are an ordered array, and not a random one. The dilute guest had no moment over 0.1 μB, so no cell has spin.", "tests": "On 15 ordered grain boundaries in 11 conductors, 25 Å of each crystal in the slab changed the resistance by at most 0.5%. Relaxing a region about 10 Å thicker around each of those boundaries changed its resistance by at most 2%. As a second code, SIESTA with TBtrans repeated 200 of our smaller ordered boundaries in PBEsol, on the same structures and by the same formula. Of those, 95 had a guest, and 183 were drawn at random. It gave no result on 2 more. Our DFT code's whole resistance differed from SIESTA's by a median 1.3%, and by at most 20%. In seven null tests, in which the guest was the host's own atom in a shaken supercell, the resistance came within 1.5% of the clean boundary's, and our margin for a real change is twice that. Without the refined run, what the guests add in the main method moved by a median 0.2% of the clean boundary's resistance, and by at most 3%, in 51 cells of 19 cases. A null test at copper's coherent twin was then 3.6% off, so without that run the margin is 7% at a boundary that reflects under a tenth.", "lab_check": "We found no usable measurement of what a known amount of an impurity adds to a boundary's resistance. On elemental metals' clean boundaries this method missed its lab check, as in earlier studies, since real polycrystals resisted up to several times as much.", "the_dilute_site": {"about": "In r²SCAN, PBEsol and RPBE, on r²SCAN's structures, scaled to each method's lattice, at a fixed length and at 0 K. A negative energy favours the boundary over the guest's lowest site in the bulk. In 20 tests, twice the area moved such an energy by about 0.04 eV on average (3 to 6% of the mean size), and by 0.2 eV at most. The lab check above isn't of these energies.", "sort": "an added atom", "distance_from_the_boundary's_plane_A": 0.52, "segregation_energy_eV": {"r²SCAN": -0.91, "PBEsol": -0.98, "RPBE": -0.76}}, "by_coverage": [{"guests_per_nm2": 1.3, "guests'_spacing_along_their_rows_and_between_those_A": [9.1, 8.4], "doubts": ["Some of these results are doubtful; see the notes after them."], "results": {"r²SCAN": {"specific_resistance_fOhm_m2": 0.369, "conductance_per_fOhm_m2": 0.8022, "perfect_crystal's_ballistic_conductance_per_fOhm_m2": 1.14, "percent_of_channels_reflected": 29.6, "program's_estimate_of_the_k_sum's_error_in_the_conductance_percent": 0.5}, "PBEsol": {"specific_resistance_fOhm_m2": 0.366, "conductance_per_fOhm_m2": 0.8042, "perfect_crystal's_ballistic_conductance_per_fOhm_m2": 1.14, "percent_of_channels_reflected": 29.4, "program's_estimate_of_the_k_sum's_error_in_the_conductance_percent": 0.5}, "LAK": {"specific_resistance_fOhm_m2": 0.374, "conductance_per_fOhm_m2": 0.7974, "perfect_crystal's_ballistic_conductance_per_fOhm_m2": 1.14, "percent_of_channels_reflected": 29.8, "program's_estimate_of_the_k_sum's_error_in_the_conductance_percent": 0.5}}, "clean_boundary's_specific_resistance_fOhm_m2": {"r²SCAN": 0.248, "PBEsol": 0.246, "LAK": 0.253}, "added_resistance_fOhm_m2": {"r²SCAN": 0.12, "PBEsol": 0.12, "LAK": 0.12}, "added_as_percent_of_the_clean": {"r²SCAN": 48, "PBEsol": 49, "LAK": 48}, "agreement": "All 3 methods with a value have it raise the resistance, by 48% to 49%.", "in_r²SCAN": {"guest's_neighbours_within_1.25_times_its_shortest_bonds_A": {"Cu": [2.02, 2.06, 2.09, 2.09, 2.14, 2.14]}, "widening_over_the_clean_boundary_A": 0.07, "grains'_slide_from_the_start_A": 0.02, "largest_change_in_a_distance_under_3.5_A_from_the_start_A": 0.03, "guest's_Bader_charge_e": -1.11}, "notes_on_the_results": {"doubts": ["In r²SCAN this cell or the clean one lacks the second, refined self-consistent run, so their difference is less sure."]}}, {"guests_per_nm2": 2.61, "guests'_spacing_along_their_rows_and_between_those_A": [5.1, 7.6], "results": {"r²SCAN": {"specific_resistance_fOhm_m2": 0.524, "conductance_per_fOhm_m2": 0.7135, "perfect_crystal's_ballistic_conductance_per_fOhm_m2": 1.14, "percent_of_channels_reflected": 37.4, "program's_estimate_of_the_k_sum's_error_in_the_conductance_percent": 0.4}, "PBEsol": {"specific_resistance_fOhm_m2": 0.516, "conductance_per_fOhm_m2": 0.7182, "perfect_crystal's_ballistic_conductance_per_fOhm_m2": 1.14, "percent_of_channels_reflected": 37.0, "program's_estimate_of_the_k_sum's_error_in_the_conductance_percent": 0.4}, "LAK": {"specific_resistance_fOhm_m2": 0.531, "conductance_per_fOhm_m2": 0.7093, "perfect_crystal's_ballistic_conductance_per_fOhm_m2": 1.14, "percent_of_channels_reflected": 37.7, "program's_estimate_of_the_k_sum's_error_in_the_conductance_percent": 0.3}}, "clean_boundary's_specific_resistance_fOhm_m2": {"r²SCAN": 0.248, "PBEsol": 0.246, "LAK": 0.253}, "added_resistance_fOhm_m2": {"r²SCAN": 0.276, "PBEsol": 0.27, "LAK": 0.278}, "added_as_percent_of_the_clean": {"r²SCAN": 111, "PBEsol": 110, "LAK": 110}, "agreement": "All 3 methods with a value have it raise the resistance, by 110% to 111%.", "in_r²SCAN": {"guest's_neighbours_within_1.25_times_its_shortest_bonds_A": {"Cu": [2.03, 2.09, 2.09, 2.1, 2.13, 2.13, 2.56, 2.56]}, "widening_over_the_clean_boundary_A": 0.13, "grains'_slide_from_the_start_A": 0.07, "largest_change_in_a_distance_under_3.5_A_from_the_start_A": 0.16, "guest's_Bader_charge_e": -1.11}}, {"guests_per_nm2": 5.21, "guests'_spacing_along_their_rows_and_between_those_A": [2.5, 7.6], "results": {"r²SCAN": {"specific_resistance_fOhm_m2": 0.809, "conductance_per_fOhm_m2": 0.5929, "perfect_crystal's_ballistic_conductance_per_fOhm_m2": 1.14, "percent_of_channels_reflected": 48.0, "program's_estimate_of_the_k_sum's_error_in_the_conductance_percent": 0.5}, "PBEsol": {"specific_resistance_fOhm_m2": 0.79, "conductance_per_fOhm_m2": 0.6001, "perfect_crystal's_ballistic_conductance_per_fOhm_m2": 1.14, "percent_of_channels_reflected": 47.4, "program's_estimate_of_the_k_sum's_error_in_the_conductance_percent": 0.4}, "LAK": {"specific_resistance_fOhm_m2": 0.822, "conductance_per_fOhm_m2": 0.5878, "perfect_crystal's_ballistic_conductance_per_fOhm_m2": 1.14, "percent_of_channels_reflected": 48.3, "program's_estimate_of_the_k_sum's_error_in_the_conductance_percent": 0.5}}, "clean_boundary's_specific_resistance_fOhm_m2": {"r²SCAN": 0.248, "PBEsol": 0.246, "LAK": 0.253}, "added_resistance_fOhm_m2": {"r²SCAN": 0.561, "PBEsol": 0.544, "LAK": 0.569}, "added_as_percent_of_the_clean": {"r²SCAN": 226, "PBEsol": 221, "LAK": 225}, "agreement": "All 3 methods with a value have it raise the resistance, by 221% to 226%.", "in_r²SCAN": {"guest's_neighbours_within_1.25_times_its_shortest_bonds_A": {"Cu": [2.03, 2.07, 2.11, 2.11, 2.15, 2.16], "O": [2.53, 2.53]}, "widening_over_the_clean_boundary_A": 0.17, "grains'_slide_from_the_start_A": 0.01, "largest_change_in_a_distance_under_3.5_A_from_the_start_A": 0.18, "guest's_Bader_charge_e": -1.09}}], "the_boundary": {"about": "In r²SCAN, for the clean boundary in the periodic bicrystal. A bond joins atoms within 3.05 Å. An atom is disturbed if its neighbours lie, as a root mean square, over a tenth of the shortest bond from their places in either grain.", "lattice_constants_A": [3.576, 3.576, 3.576], "energy_J_m2": 0.876, "excess_volume_A3_per_A2": 0.25, "repeat's_area_A2": 19.2, "the_boundary's_plane_is": "a glide plane", "disturbed_atoms_per_nm2": 41.7, "net_bonds_missing_per_nm2": 31.3, "shortest_distances_A": {"bicrystal": {"Cu–Cu": 2.36}, "bulk": {"Cu–Cu": 2.53}}}, "structure_at_5.21_guests_per_nm2": {"guest's_place_among_the_atoms_between_counted_from_0": 14, "repeat_in_the_plane_A": [[2.5284, 0.0, 0.0], [0.0, 7.5851, 0.0]], "lower_crystal": {"fills_the_heights_below_A": 3.103, "vectors_A": [[-2.5284, 0.0, 0.0], [0.0, -7.5851, 0.0], [1.2642, 2.107, 0.5959]], "atoms_A": [["Cu", 0.006, 6.742, 6.38]]}, "atoms_between_A": [["Cu", 1.27, 3.793, 3.401], ["Cu", 0.006, 5.903, 3.993], ["Cu", 1.27, 0.424, 4.592], ["Cu", 0.006, 2.53, 5.193], ["Cu", 1.27, 4.643, 5.776], ["Cu", 0.005, 6.746, 6.379], ["Cu", 1.269, 1.259, 6.979], ["Cu", 0.005, 3.385, 7.562], ["Cu", 1.269, 5.492, 8.17], ["Cu", 0.005, 7.579, 8.783], ["Cu", 1.269, 2.12, 9.331], ["Cu", 0.004, 4.197, 9.917], ["Cu", 1.269, 6.389, 10.603], ["Cu", 0.004, 0.915, 11.138], ["O", 0.004, 5.124, 11.72], ["Cu", 1.268, 2.891, 11.724], ["Cu", 0.004, 6.839, 12.877], ["Cu", 1.268, 4.663, 13.403], ["Cu", 0.004, 2.466, 13.865], ["Cu", 1.268, 0.448, 14.587], ["Cu", 0.004, 5.914, 15.191], ["Cu", 1.269, 3.766, 15.696], ["Cu", 0.004, 1.693, 16.34], ["Cu", 1.269, 7.169, 16.97], ["Cu", 0.005, 5.04, 17.522], ["Cu", 1.269, 2.95, 18.118], ["Cu", 0.004, 0.85, 18.735], ["Cu", 1.269, 6.311, 19.322], ["Cu", 0.005, 4.208, 19.914], ["Cu", 1.269, 2.109, 20.514], ["Cu", 0.005, -0.003, 21.108]], "upper_crystal": {"fills_the_heights_above_A": 21.406, "vectors_A": [[2.5284, 0.0, 0.0], [0.0, 7.5851, 0.0], [-1.2642, -2.107, 0.5959]], "atoms_A": [["Cu", 0.005, 0.839, 18.724]]}}, "run_times": ["r²SCAN relaxation between two leads, in our DFT code, 4 runs (54 to 217 atoms): 12 to 36 s each on one H200.", "r²SCAN relaxation of a bicrystal and its third vector, in our DFT code, 4 runs (80 to 161 atoms): 9 to 16 s each on one H200.", "transmission in our DFT code, with no result as it passed its time limit: 7,204 s on one H200.", "r²SCAN transmission in our DFT code, in which at least one calculation stopped for want of memory: 361 s on 32 vCPUs (AMD EPYC).", "r²SCAN transmission in our DFT code, 4 runs (80 to 321 atoms): 97 to 2,289 s each on one H200.", "PBEsol transmission in our DFT code, 3 runs (80 to 321 atoms): 89 to 4,423 s each on one H200.", "LAK transmission in our DFT code, 4 runs (80 to 321 atoms): 90 to 7,127 s each on one H200.", "PBEsol transmission in our DFT code (161 atoms): 1,934 s on one H100.", "r²SCAN relaxation of a bicrystal and its third vector, in our DFT code, 2 runs (40 to 41 atoms): 13 to 43 s each on 16 vCPUs (AMD EPYC)."]}